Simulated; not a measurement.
{"formula": "RhSbAs", "space_group": "P2_1/c", "property": "point defect", "of": {"defect": "O on As's site"}, "method": {"name": "HSE06 supercell at one k-point, with the atoms held where r²SCAN left them after a search in PBEsol, and corrected for its size", "program": "VASP 6.6.1, with our DFT code for the band gap and the permittivities, and pydefect 0.10.1 for the correction"}, "notes": ["Only the nearest neighbours are listed, so longer bonds may be left out."], "caution": "Some of these results are doubtful; see the notes after them.", "structure": {"cell": {"a": 6.384, "b": 6.352, "c": 6.433, "beta": 114.83}, "sites": [["Rh", "4e", 0.2152, 0.008, 0.2062], ["Sb", "4e", 0.3445, 0.6285, 0.134], ["As", "4e", 0.1524, 0.1368, 0.8252]], "relaxed_in": "r²SCAN", "starting_structure": "a calculated one from the Materials Project"}, "values": {"host_band_gap_eV": 0.59, "stable_charges": [1, -1], "further_charges_may_be_stable": true, "transition_levels": [{"charges": "+1/-1", "above_valence_band_eV": 0.26, "below_conduction_band_eV": 0.33}]}, "ground_state": {"method": "r²SCAN", "program": "our DFT code", "energy_above_hull_meV_per_atom": 0, "magnetic_order": "none"}, "notes_on_the_results": {"notes": ["Charges from +1 to −1 were calculated, in a supercell of 72 atoms whose images lie 11.7 Å apart. There, at one mean-value k-point, away from Γ, VASP relaxed twelve defect structures with PBEsol, and then, with r²SCAN, the best at each charge that the defect held. A relaxation stops, often at its first step in the second functional, once it is predicted to gain under 4 meV more in the first or 8 meV in the second, and that gain is counted. One that runs out of steps may have up to 50 meV left. The size correction (after Kumagai and Oba) uses a static permittivity of 29 to 31 by axis, from our DFT code's perturbation theory with r²SCAN. That functional gives this crystal a direct gap of only 0.50 eV, so the permittivity is a rough one, from a coarse k-mesh that avoids the points of high symmetry.", "VASP then ran HSE06 on three of the defect's structures and on the perfect cell, with the atoms held. Those are the states that were stable in r²SCAN or might become so, and the hybrid hasn't tested any other charge. The valence-band top is the perfect cell's highest level, moved by r²SCAN's step from its k-point to the true top, and the gap of 0.6 eV is HSE06's by our DFT code. These values leave out spin–orbit coupling, which narrows the ground state's gap by 0.03 eV.", "As the Fermi level rises through the gap, the defect's charge goes from +1 to −1. (+1/−1) lies 0.26 eV above the valence-band top and 0.33 eV below the conduction-band bottom. It takes more than one electron at once, but there the charge 0 lies 0.05 eV higher, so near that a negative U isn't shown.", "Counting from the valence-band top, the study from r²SCAN's energies, in the same gap, has (+1/−1) at 0.40 eV.", "At a charge of +1, it has 1 Sb at 2.15 Å and 2 Rh at 2.17 to 2.34 Å, where As had 3 Rh at 2.46 Å and 1 Sb at 2.67 Å (of which 1 Rh is now 2.86 Å away), and lies 0.4 Å off the site. At a charge of −1, it has 1 Sb at 2.02 Å and 1 Rh at 2.29 Å, where As had 3 Rh at 2.46 Å and 1 Sb at 2.67 Å (of which 2 Rh are now 2.89 to 2.94 Å away), and lies 0.4 Å off the site.", "The remaining notes are on the crystal's structure and ground state.", "In r²SCAN, a gap as narrow as this crystal's is often half the real one, or less."], "on_the_method": {"known_error": "Twenty donors' levels were 0.13 eV from measured ones on average, but the eight deeper than 0.1 eV were 0.3 off and the worst 1.2."}}, "run_times": {"this_property": ["Our DFT code, r²SCAN single point (12 atoms, 40 k-points): 6 s on 4 vCPUs (AMD EPYC 9R45).", "Our DFT code, HSE06 single point with band energies (12 atoms, 72 k-points, bands at 8 k-points): 3.7 min on 16 vCPUs (AMD EPYC).", "Our DFT code, r²SCAN single point with band energies (12 atoms, 90 k-points, bands at 4 k-points): 15 s on 4 vCPUs (AMD EPYC).", "Our DFT code, r²SCAN DFPT permittivity and Born charges with their ground state (12 atoms, 36 k-points): 2.7 min on 16 vCPUs (AMD EPYC).", "Our DFT code, r²SCAN DFPT Γ-point phonons with their ground state (12 atoms, 36 k-points): 12 min on 16 vCPUs (AMD EPYC).", "pydefect, finite-size charge corrections, 14 runs: 2 to 3 s each on 4 vCPUs, summing to 29 s.", "Its runs, timed or not, include those on the perfect crystal, and the semilocal search for the defect's structures."]}}